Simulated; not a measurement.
{"formula": "Mn2Fe2Ru", "space_group": "C2/m", "property": "electric field gradients and quadrupole couplings", "method": {"name": "r²SCAN", "program": "dft", "known_error": "In our tests on 74 crystals, none a known magnet or with a U, 83 quadrupole couplings lay typically 10% from the measured ones, but small ones can be far off, and in four salts with nearly degenerate d orbitals Fe's Mössbauer splittings were mostly 1.6 to 3 times too large."}, "notes": ["The gradients are for atoms at rest. Vzz is the tensor's principal value of largest size. A coupling is the size of eQVzz/h, for the isotope's tabulated quadrupole moment Q (Stone, IAEA, INDC(NDS)-0833, 2021). A site's number counts its element's sites in the structure's order.", "The gradients are those of the magnetic state, whose order, uneven filling of the orbitals or slight distortion can give a site a gradient or an asymmetry that the structure's symmetry forbids. Where it makes a site's atoms differ, the largest is given. An NQR line leaves out the hyperfine field of that order, which would split it.", "The remaining notes are on the crystal's structure and ground state.", "r²SCAN puts the magnetic metals Cr, Fe and Co too low in energy beside many of their compounds, so one that has been made can seem unstable, most of all where that element is among its competing phases.", "r²SCAN can give a metal moments that are too large, or that the real one lacks, and can choose the wrong order.", "r²SCAN's large moments on Mn made several metals' volumes over 5% too large in our tests."], "caution": "Some of these results are doubtful; see the notes after them.", "values": {"sites": {"Mn1": {"Vzz_1e21_V_per_m2": 1.46, "asymmetry": 0.63, "Vzz_axis": "towards a neighbouring Mn", "isotope": "55Mn", "quadrupole_coupling_size_MHz": 11.7, "highest_NQR_line_MHz": 3.29}, "Mn2": {"Vzz_1e21_V_per_m2": -1.57, "asymmetry": 0.11, "Vzz_axis": "at 75° to its shortest bond (to Mn)", "isotope": "55Mn", "quadrupole_coupling_size_MHz": 12.5, "highest_NQR_line_MHz": 3.75}, "Fe1": {"Vzz_1e21_V_per_m2": 0.87, "asymmetry": 0.38}, "Fe2": {"Vzz_1e21_V_per_m2": 2.59, "asymmetry": 0.78}, "Ru": {"Vzz_1e21_V_per_m2": 3.61, "asymmetry": 0.43, "isotope": "101Ru", "quadrupole_coupling_size_MHz": 40.2, "highest_NQR_line_MHz": 11.7}}}, "structure": {"cell": {"a": 14.704, "b": 3.061, "c": 5.826, "beta": 101.09}, "sites": [["Mn", "4i", -0.0045, 0, 0.2527], ["Mn", "4i", 0.2006, 0, 0.8498], ["Fe", "4i", 0.1998, 0, 0.3648], ["Fe", "4i", 0.3945, 0, 0.4622], ["Ru", "4i", 0.397, 0, 0.9393]], "relaxed_in": "r²SCAN", "starting_structure": "a calculated one from the Alexandria database"}, "ground_state": {"method": "r²SCAN", "program": "dft", "energy_above_hull_meV_per_atom": 89, "magnetic_order": "antiferromagnetic"}, "notes_on_the_results": {"notes": ["By Löwdin's projections, Mn1's d orbitals hold 5.61 electrons, and dxy + dx²−y² − (dxz + dyz)/2 − dz² is +0.04, with z along the axis of Vzz; Mn2's d orbitals hold 5.68 electrons, and dxy + dx²−y² − (dxz + dyz)/2 − dz² is +0.01, with z along the axis of Vzz. These counts move charge from anions to cations, so they compare only between sites with like neighbours, and to about 0.03 electron. A positive imbalance makes Vzz more positive, but uneven p orbitals, which aren't counted, often outweigh it.", "At Fe1, Fe2 and Ru, a coarser mesh of k-points may change the gradient by up to a quarter, or by 0.04 × 10²¹ V/m² where it is small.", "The remaining notes are on the crystal's structure and ground state.", "The crystal's relaxation moved far from the starting structure."]}, "run_times": {"this_property": ["r²SCAN single point with electric field gradients, 2 runs (20 atoms, spin-polarised): 1.8 min (400 k-points) and 3.0 min (750 k-points) on 16 vCPUs (Intel Xeon).", "r²SCAN single point (20 atoms, 400 k-points, spin-polarised): 2.2 min on 16 vCPUs (Intel Xeon).", "Together these used 1.9 vCPU-hours."]}}